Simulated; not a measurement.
{"what": "the Al 2p, Ti 2p and O 1s XPS lines at a defect", "defect": "Al in place of N", "place": "in the electrode's outer plane at interface 1", "stack": "orthorhombic Hf₀.₅Zr₀.₅O₂ between TiN(111) electrodes with 5.6 more O per nm²", "series": ["XPS lines: The electrode's outermost N site at interface 1, in a stack of orthorhombic Hf₀.₅Zr₀.₅O₂ between TiN(111) electrodes with 5.6 more O per nm², by what takes it"], "model": "The clean cell has 374 atoms and an area of 160 Å², with sides of 15.2 and 10.5 Å. It repeats the electrode and the oxide with no vacuum, so it's a shorted capacitor with two interfaces, whose outer planes of metal are 18.1 Å apart. The electrode is 7 atomic planes of rock-salt TiN(111), ending in Ti. It's strained by +1.6% and +1.3% in the plane, to fit the oxide, which has r²SCAN's lattice. The oxide has 9 O atoms beyond its formula for each interface. Its interior is polarised across the layers, from interface 2 towards interface 1, and its planes of Hf and Zr alternate. From interface 1 to 2, its planes of 12 cations have 20, 24, 25, 24, 24, 24 and 21 O atoms before, between and after them. The oxide's first layer at interface 1 is polarised the other way, which makes a head-to-head wall about 5 Å in, with an extra O atom. The learned potential PET-MAD annealed its faces from 2200 K, with springs that kept the electrode whole and the layers from mixing. r²SCAN took the lowest of 3 such stacks, tried 14 local disturbances on it (none of the last round lowered it by over 0.06 eV), and relaxed its atoms and period. It is one model, and a real interface has many structures. The Zr atoms at the head-to-head wall can trap electrons, which then count in the charge state of a defect beside them.", "method": "XPS binding energies by ΔSCF in VASP 6.6.1, with plane waves to 420 eV and PAW potentials, in the meta-GGA r²SCAN, the meta-GGA LAK and the GGA PBEsol, each self-consistent. A binding energy is the total energy with one core electron taken from one atom, less the ground state's, with the atoms held. The valence electrons relax about the hole. The hole is spherical and has no spin, and the other core electrons are frozen, so there are no multiplets, spin–orbit splittings, satellites or widths. The structures were relaxed beforehand in our DFT code's r²SCAN. The runs have the one k-point (¼, ¼, 0), 0.2 eV of Gaussian smearing and no spin. The electron goes to the Fermi level, so the cell stays neutral. The hole's periodic images are removed by this study's own model of a Gaussian charge between grounded plates, with the oxide's calculated optical permittivity. The metal's electrons screen the hole, partly on its own atom, whose gain is counted in the bands within about 1 eV of the Fermi level. Holes are made only in the metal and within about 5.5 Å of it, since in so small a cell a further one and its images can pull the oxide's conduction band down to the Fermi level. The defect has the lowest form that a search found near its site, from starts that were built by rule or proposed by learned potentials. It's named as it was built, and its bonds show what it became. Only a few of the added and near atoms have a hole. Most near ones were picked for a bond to an added atom or for the largest change of their potential in our DFT code, so they aren't typical. The Fermi level sets its charge. Its own images are removed by that model too, with the static permittivity and a charge that is fitted to the far atoms' levels. The PAW files are Al_GW, Hf_sv_GW, N, O, Ti_sv and Zr_sv. Where mixing didn't settle, a run went on by direct minimisation, and any error from FEXCP is that first try's.", "known_errors": "Against measurements, this study's HSE06 values (r²SCAN's at metals) were off on average by 0.32 eV (28.4%) in 55 shifts of atoms at interfaces or defects (with the right sign in 50 of the 51 of 0.3 eV or more), 0.33 eV (12.1%) in 16 shifts between layers (with the right sign in 16 of the 16 of 0.3 eV or more) and 0.42 eV (42% of a typical shift of 1 eV) in 38 lines counted from another element's or from a metal's Fermi level. Our marks are 25% with nine right signs in ten for each of the first two groups, and 0.5 eV for the third. By those, the first misses. Without GeO₂'s values, whose miss led us to change Ge's PAW file, the first group was 0.29 eV (26.6%) off, and the first misses. 49 more measured values have no calculated one. A measured peak's assignment to a bonding is itself often inferred, and some were measured on another shell, as Ga's and Ge's 3d. Of the shifts in the first two groups, O's 12 were 0.50 eV (32.1%) off. As a test of the frozen core, HSE06's shifts between gas molecules were set against all-electron ΔSCF in PySCF: Al 2p was, on average over 2 shifts, 0.15 eV (12%) off; Ti 2p was, in one shift, 0.29 eV (7%) too large; O 1s was, on average over 15 shifts, 0.02 eV (1%) off. The oxide's binding energies include this model's interface dipole, and are probably too high: against 18 measurements, such stacks' barriers for electrons in our DFT code's HSE06 were 0.8 eV off on average (25%) with oxidised interfaces and 1.3 eV (42%) with stoichiometric ones, mostly too low. In r²SCAN, in two stacks on Ru, a 4 × 4 mesh of k-points lowered the metal's line by 0.12 to 0.13 eV, which can be most of a metal atom's shift, and six of the oxide's by up to 0.06 eV (6% of a shift of 1 eV). In four stacks, twice the area moved eight of the oxide's lines by −0.07 to +0.12 eV. It raised most those whose hole draws part of an electron into the oxide, as happens where the barrier is low. ", "notes": ["With the defect, Ti122 lies 3.0 Å from its own site in the clean stack; Al375 lies 2.0 Å from the site of N102, on which it was put; the added Al375 has taken the site of Ti122; 11 bonds beyond the defect's own atoms have formed or broken, so the changes include a rearrangement of the stack.", "The oxide's first layer at interface 1 is polarised the other way, which makes a head-to-head wall about 5 Å in, with an extra O atom. The Zr atoms at the head-to-head wall can trap electrons, which then count in the charge state of a defect beside them.", "No value is given where the hole and its periodic images pull an empty level of the oxide down to the Fermi level, and so draw electrons from the metal, which sudden photoemission need not do. That is so in r²SCAN, LAK and PBEsol for O186 in the clean stack and O174 in the clean stack."], "conventions": "A shift is positive where the binding energy is higher, and counts from a layer's mean line in the clean stack: Ti 2p from that of the electrode and O 1s from that of the orthorhombic Hf₀.₅Zr₀.₅O₂. A mean line is that of the layer's regular inner atoms, with their mean initial state and the mean screening of up to three of them. In the oxide they are those 3 to 5.5 Å from the metal, which screens them more than it would a thick film, and so unevenly that this zero is uncertain by a few tenths of an eV. A shift's initial-state part is that of the core's Kohn–Sham level in the ground state, and its final-state part is the rest, which comes from how the hole is screened. Each binding energy is calculated as a difference from the same line in a gas, and put on an absolute scale by the measured Al 2p at 79.33 eV in Al(C₅H₇O₂)₃ (as given in Schaaf, Lawrence Berkeley Laboratory preprint LBL-4176, 1975, on an old scale that is probably about 0.2 eV low), Ti 2p₃/₂ at 465.4 eV in TiCl₄ (as given in Kahk, Faraday Discuss., 236, 364, 2022) and O 1s at 539.9 eV in H₂O (as given in Huang, J. Chem. Theory Comput., 20, 7990, 2024). A shift uses no measured value. Bader charges are our DFT code's, in r²SCAN, without the hole. Atoms keep their numbers in the clean stack. A depth counts from the plane that divides two layers, which an interface's own atoms can lie on either side of. Added atoms follow the last. A change is an atom's binding energy with the defect, less its own in the clean stack. Places in Å count from the defect's centre, with z across the layers.", "mean_lines_of_the_clean_stack": [{"line": "Ti 2p", "layer": "electrode", "inner_atoms": 40, "of_which_a_hole_counts_in_the_mean": 1, "shift_eV": "the zero", "Ti 2p₃/₂ binding energy from the Fermi level, eV": {"r²SCAN": 455.15, "LAK": 455.02, "PBEsol": 455.59}, "standard_deviation_of_their_initial_state_shifts_in_PBEsol_eV": 0.03}, {"line": "O 1s", "layer": "orthorhombic Hf₀.₅Zr₀.₅O₂", "inner_atoms": 49, "of_which_a_hole_counts_in_the_mean": 1, "shift_eV": "the zero", "O 1s binding energy from the Fermi level, eV": {"r²SCAN": 531.78, "LAK": 531.75, "PBEsol": 531.77}, "standard_deviation_of_their_initial_state_shifts_in_PBEsol_eV": 0.37, "part of the line that is screening by the other layers, in the continuum model, eV": -0.31}], "the_same_atoms_in_the_clean_stack": [{"atom": "Ti122", "place": "in the electrode's outer plane at interface 1", "bonds_angstrom": {"N105": 2.045, "N102": 2.063, "N101": 2.083, "O361": 2.136, "O363": 2.157, "O144": 2.431}, "bader_charge": 1.74, "Ti 2p shift, eV": {"r²SCAN": -0.26, "LAK": -0.29, "PBEsol": -0.22}, "parts_of_PBEsol's_shift_eV": {"initial_state": -0.01, "final_state": -0.21}, "Ti 2p₃/₂ binding energy from the Fermi level, eV": {"r²SCAN": 454.89, "LAK": 454.73, "PBEsol": 455.38}}, {"atom": "O361", "place": "1.2 Å outside the electrode's outer plane at interface 1", "bonds_angstrom": {"Hf157": 2.05, "Ti127": 2.131, "Ti126": 2.136, "Ti122": 2.136}, "bader_charge": -1.39, "O 1s shift, eV": {"r²SCAN": -0.44, "LAK": -0.39, "PBEsol": -0.4}, "parts_of_PBEsol's_shift_eV": {"initial_state": 0.02, "final_state": -0.42}, "O 1s binding energy from the Fermi level, eV": {"r²SCAN": 531.34, "LAK": 531.36, "PBEsol": 531.37}}], "with_the_defect": [{"place": "in the electrode's outer plane at interface 1", "new_bonds_angstrom": {"N101–Al375": 2.04, "N105–Al375": 1.95, "Ti122–O147": 2.23, "Ti122–O170": 2.15, "Ti122–O173": 2.14, "Ti122–O183": 2.22, "Ti122–O184": 2.19, "Ti122–Zr196": 2.62, "Ti123–Al375": 2.96, "O361–Al375": 2.11, "O363–Al375": 1.85}, "broken_bonds_angstrom": {"N101–Ti122": 4.64, "N105–Ti122": 3.57, "Ti122–O144": 3.89, "O147–Hf158": 2.89, "Hf158–O363": 3.38}, "atoms_with_a_hole": [{"atom": "Al375", "which": "added", "place": "in the electrode's outer plane at interface 1", "bonds_angstrom": {"O363": 1.855, "N105": 1.953, "N101": 2.042, "O361": 2.113, "Ti123": 2.963}, "bader_charge": 1.6, "Al 2p binding energy from the Fermi level, eV": {"r²SCAN": 74.29, "LAK": 74.32, "PBEsol": 74.34}}, {"atom": "Ti122", "which": "3.1 Å from the defect's centre", "place": "2.5 Å into the orthorhombic Hf₀.₅Zr₀.₅O₂ from the electrode's outer plane at interface 1", "bonds_angstrom": {"O361": 2.078, "O173": 2.138, "O170": 2.154, "O363": 2.164, "O184": 2.192, "O183": 2.218, "O147": 2.233, "Zr196": 2.623}, "bader_charge": 1.4, "Ti 2p shift, eV": {"r²SCAN": -0.51, "LAK": -0.58, "PBEsol": -0.39}, "parts_of_PBEsol's_shift_eV": {"initial_state": -0.56, "final_state": 0.17}, "Ti 2p₃/₂ binding energy from the Fermi level, eV": {"r²SCAN": 454.64, "LAK": 454.44, "PBEsol": 455.21}, "its_gain_of_electrons_with_the_hole_in_r²SCAN": 0.17, "change_eV": {"r²SCAN": -0.25, "LAK": -0.29, "PBEsol": -0.17}, "parts_of_PBEsol's_change_eV": {"initial_state": -0.54, "final_state": 0.37}}, {"atom": "O361", "which": "bonded to the added Al", "place": "1.2 Å outside the electrode's outer plane at interface 1", "bonds_angstrom": {"Ti122": 2.078, "Al375": 2.113, "Ti127": 2.136, "Hf157": 2.145, "Ti126": 2.159}, "bader_charge": -1.5, "O 1s shift, eV": {"r²SCAN": 0.04, "LAK": 0.04, "PBEsol": 0.13}, "parts_of_PBEsol's_shift_eV": {"initial_state": 0.5, "final_state": -0.37}, "O 1s binding energy from the Fermi level, eV": {"r²SCAN": 531.83, "LAK": 531.79, "PBEsol": 531.9}, "change_eV": {"r²SCAN": 0.48, "LAK": 0.43, "PBEsol": 0.53}, "parts_of_PBEsol's_change_eV": {"initial_state": 0.48, "final_state": 0.05}}], "near_atoms_angstrom": {"Al375": [0.0, 0.0, 0.0], "O363": [-0.2, -1.34, 1.27], "N105": [1.43, -0.93, -0.94], "N101": [-1.54, -0.94, -0.95], "O361": [1.46, 0.77, 1.32], "O144": [-1.96, 0.87, 1.71], "Ti127": [1.24, 2.5, 0.08], "Ti84": [1.54, 0.76, -2.25], "Ti81": [-1.64, 0.78, -2.2], "Ti83": [-0.08, -1.86, -2.18], "Ti123": [-1.55, 2.52, 0.2], "Ti126": [3.04, -0.04, 0.09], "Ti125": [1.46, -2.68, 0.16], "Ti122": [1.41, -0.84, 2.63], "Ti138": [-3.12, -0.02, 0.12], "Ti121": [-1.59, -2.69, 0.12], "Hf156": [-1.44, -0.8, 2.9]}, "PBEsol's initial-state changes of the near atoms' lines, with no hole, eV": {"O363 1s": 0.1, "N105 1s": -0.26, "N101 1s": -0.18, "O361 1s": 0.48, "O144 1s": -0.25, "Ti127 2p": -0.41, "Ti84 2p": -0.24, "Ti81 2p": -0.14, "Ti83 2p": 0.08, "Ti123 2p": -0.32, "Ti126 2p": -0.09, "Ti125 2p": 0.08, "Ti122 2p": -0.54, "Ti138 2p": -0.01, "Ti121 2p": -0.05, "Hf156 4f": -0.25}}], "agreement_of_the_functionals_on_the_changes": {"margin": 0.1, "all methods": {"on_each_atom's_sign": {"agree": 2, "disagree": 0}, "on_each_pair's_order": {"agree": 1, "disagree": 0}}, "LAK against r²SCAN": {"on_each_atom's_sign": {"agree": 2, "disagree": 0}, "on_each_pair's_order": {"agree": 1, "disagree": 0}, "mean_difference": -0.045, "mean_absolute_difference_as_percent_of_the_mean_size": 12.3, "mean_absolute_difference_in_changes_between_atoms_as_percent_of_their_mean_size": 1.4}, "PBEsol against r²SCAN": {"on_each_atom's_sign": {"agree": 2, "disagree": 0}, "on_each_pair's_order": {"agree": 1, "disagree": 0}, "mean_difference": 0.065, "mean_absolute_difference_as_percent_of_the_mean_size": 17.8, "mean_absolute_difference_in_changes_between_atoms_as_percent_of_their_mean_size": 4.1}}, "median minutes for one hole on 32 CPUs, with each functional starting from the last one's orbitals": {"PBEsol": 24.3, "r²SCAN": 19.3, "LAK": 22.7}, "run_times": ["single points of the ground state in VASP, in PBEsol, then r²SCAN, then LAK, 2 runs (374 atoms): 4,543 to 5,105 s each on 32 vCPUs (AMD EPYC).", "single points with a core hole in VASP, in PBEsol, then r²SCAN, then LAK, 9 runs (374 atoms): 2,903 to 10,112 s each on 32 vCPUs (AMD EPYC, Intel Xeon)."]}